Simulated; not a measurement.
{"formula": "CrNi7", "space_group": "Fm-3m", "property": "electric field gradients and quadrupole couplings", "method": {"name": "r²SCAN", "program": "our DFT code", "known_error": "In our tests on 74 crystals, none a known magnet or with a U, 83 quadrupole couplings lay typically 10% from the measured ones, but small ones can be far off, and in four salts with nearly degenerate d orbitals Fe's Mössbauer splittings were mostly 1.6 to 3 times too large."}, "notes": ["The gradients are for atoms at rest. Vzz is the tensor's principal value of largest size. A coupling is the size of eQVzz/h, for the isotope's tabulated quadrupole moment Q (Stone, IAEA, INDC(NDS)-0833, 2021). A site's number counts its element's sites in the structure's order.", "The gradients are those of the magnetic state, whose order, uneven filling of the orbitals or slight distortion can give a site a gradient or an asymmetry that the structure's symmetry forbids. Where it makes a site's atoms differ, the largest is given. An NQR line leaves out the hyperfine field of that order, which would split it.", "The remaining notes are on the crystal's structure and ground state.", "r²SCAN puts the magnetic metals Cr, Fe and Co too low in energy beside many of their compounds, so one that has been made can seem unstable, most of all where that element is among its competing phases.", "r²SCAN can give a metal moments that are too large, or that the real one lacks, and can choose the wrong order."], "caution": "Some of these results are doubtful; see the notes after them.", "values": {"sites": {"Cr": {"Vzz_1e21_V_per_m2": 0.0}, "Ni1": {"Vzz_1e21_V_per_m2": 0.0}, "Ni2": {"Vzz_1e21_V_per_m2": -1.26, "asymmetry": 0.17, "Vzz_axis": "along ⟨110⟩ (towards a neighbouring Ni)", "isotope": "61Ni", "quadrupole_coupling_size_MHz": 4.93, "highest_NQR_line_MHz": 2.48}}}, "structure": {"cell": {"a": 7.018}, "sites": [["Cr", "4a", 0, 0, 0], ["Ni", "4b", 0.5, 0.5, 0.5], ["Ni", "24d", 0, 0.25, 0.25]], "relaxed_in": "r²SCAN", "starting_structure": "a calculated one from the Alexandria database"}, "ground_state": {"method": "r²SCAN", "program": "our DFT code", "energy_above_hull_meV_per_atom": 37, "magnetic_order": "ferromagnetic"}, "notes_on_the_results": {"notes": ["By Löwdin's projections, Ni2's d orbitals hold 8.81 electrons, and dxy + dx²−y² − (dxz + dyz)/2 − dz² is −0.04, with z along the axis of Vzz. These counts move charge from anions to cations, so they compare only between sites with like neighbours, and to about 0.03 electron. A positive imbalance makes Vzz more positive, but uneven p orbitals, which aren't counted, often outweigh it.", "The gradient at Ni2 is less sure than the known error says. In our repeats of gradients over 0.3 × 10²¹ V/m² that passed our other checks, our DFT code's and VASP's sizes differed by over a quarter at 17 of 48 sites of Ni and 12 of 44 of Ir, against 4% of all others."]}, "run_times": {"this_property": ["Our DFT code, r²SCAN single point with electric field gradients (8 atoms, 17×17×17 k-mesh, spin-polarised): 47 s on 16 vCPUs (AMD EPYC).", "Our DFT code, r²SCAN single point with electric field gradients (8 atoms, 13×13×13 k-mesh, spin-polarised): 1.9 min on 4 vCPUs (Intel Xeon).", "Our DFT code, r²SCAN single point (8 atoms, 1,024 k-points, spin-polarised): 51 s on 4 vCPUs (AMD EPYC).", "Together these used 23 vCPU-minutes."]}}